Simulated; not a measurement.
{"film": "amorphous As₂Se₃", "guest": "Mg", "method": "Plane-wave PAW DFT in our DFT code, at Γ, in fixed periodic cells with one added atom of the guest. Many starts were proposed by a learned potential, and r²SCAN found every structure here, with a cutoff of 330 eV, coarse grids and a held total spin. Energies are single points at those structures, with a free spin and the program's search for lower electronic states, in r²SCAN, r²SCAN+rVV10 and PBEsol at 570 eV, and in HSE06 and DD-PBE0 at 510 eV. (The cutoffs are smooth, and the program's warnings quote their upper ends, 10% higher.) Another method may prefer another site, spin or path than r²SCAN's. DD-PBE0 is PBE0 with 1/ε∞ of exact exchange, here 0.13. A full shell with a wide gap was tested for a magnetic state only in r²SCAN. There is no spin–orbit coupling, and no thermal or zero-point term. A cell's highest filled and lowest empty Kohn–Sham levels are given where they lie at the guest, shifted for its images, which can put them outside the gap.", "cells": "The film is modelled by 6 periodic cells, with no surface, which were chosen from 10 for a low energy and a wide gap. First a learned NEP potential quenched them from the melt at a median rate of about 0.5 K/ps under 0.3 GPa, and the learned PET-MAD-S 1.6 annealed those. r²SCAN, in an earlier build of our DFT code, then aged each by keeping whichever of over 100 local disturbances lowered it, and r²SCAN+rVV10 relaxed it to zero stress. This record uses 2 of them.", "check_against_measurements": "We found no measured energy of solution or charge level to check these against. The charges missed their comparison: cells with Cu, Ag or Au are stablest at −1 at mid-gap, while tracers of all three drift as about +1 in the real glass. In HSE06, +1 lies under 0.1 eV higher (4% of the gap or less). The guest's Bader charge is nearly the same at both, so the glass holds the two further electrons. Ten ions' bonds in silica, two silicate glasses and As₂Se₃ were a mean of 3.7% from those in X-ray absorption, and mostly too long, which missed our mark of 3%. The measured ions have compensating charges nearby, which these lack, and six are in a glass of another composition.", "known_errors": "Cells scatter by a median 0.14 eV, and in 10 trials another seed's first search moved the stablest energy by a mean of 0.15 eV (each about 6% of a typical one), and at worst by 0.65 eV. In cells four times as large, 9 energies at charge +1 moved by a mean of 0.02 eV (about 1%), 16 at +2 by 0.10 eV (2%), and 10 at higher charges by 0.25 eV (5%), and at worst by 0.53 eV. About a tenth of charged sites have a potential that is centred away from the guest, and can be further off. VASP's r²SCAN, at the same structures, differed from 21 energies of solution by a mean of 0.04 eV (1.5%). A search twice as hard found a site over 0.1 eV lower for 16 of 81 charges, and ended that much higher for 3. Real films have rarer and deeper sites, and other defects, than a few small cells do, and their density may differ.", "film_alone": {"atoms_in_a_cell": {"As": 42, "Se": 63}, "density_g_per_cm3": 4.47, "r²SCAN_permittivity_at_Γ_as_a_median_of_three_cells": {"static": 10.57, "optical": 7.47}, "gap_at_Γ_eV": {"r²SCAN": 1.52, "r²SCAN+rVV10": 1.5, "PBEsol": 1.23, "HSE06": 2.0, "DD-PBE0": 2.0}, "flaws_summed_over_these_cells": {"As with 4 bonds": 1, "Se with 3 bonds": 2, "Se with 1 bonds": 1}}, "definitions": "An energy of solution is that of moving one atom from its own crystal (hcp Mg, relaxed in each semilocal method on a dense mesh), or from the vacuum, to the lowest site found in a cell. Any electrons go to or from the middle of that method's gap. A real contact sets another Fermi level, and each eV higher adds the charge × 1 eV, so a negative energy needn't mean that the metal dissolves. A charge is the whole cell's, and needn't be the guest's oxidation state. Its images are corrected by Kumagai and Oba's scheme. Charges from 0 to +2 were tried. A learned potential relaxed over 100 starts in a cell, in its voids and its bonds, and at each charge r²SCAN relaxed the lowest few and some others. The guest replaces no atom, so a slow reaction with the film could end lower. A charge has values only if r²SCAN leaves no loose electron, hole or spin in the film in at least half of the cells, though the film's own bonds may take up or give a pair of electrons. A level under 0 or over the gap lies in a band. Two of the film's atoms count as bonded up to 0.33 Å over their covalent radii's sum, unless both are Si, Ge, B or P and they share two or more N, O or C neighbours. A bond is listed as broken or made only if their distance also changes by over 0.5 Å, and a metal's contacts with metals, Si or Ge aren't listed.", "stablest_charge_at_mid-gap": {"r²SCAN": "0", "r²SCAN+rVV10": "0", "PBEsol": "0", "HSE06": "0", "DD-PBE0": "0"}, "its_mean_energy_of_solution_eV": {"from_its_crystal": {"r²SCAN": -2.36, "r²SCAN+rVV10": -2.46, "PBEsol": -2.39}, "from_the_free_atom": {"r²SCAN": -4.07, "r²SCAN+rVV10": -4.28, "PBEsol": -4.1, "HSE06": -3.73, "DD-PBE0": -3.66}}, "mean_charge_levels_over_the_valence_edge_eV": {"r²SCAN": {"+2/0": 0.34}, "r²SCAN+rVV10": {"+2/0": 0.34}, "PBEsol": {"+2/0": 0.29}, "HSE06": {"+2/0": 0.63}, "DD-PBE0": {"+2/0": 0.64}}, "methods_agree_on": {"the_stablest_charge": true, "the_sign_from_its_crystal": true, "the_sign_from_the_free_atom": true}, "by_charge": {"0": {"mean_from_its_crystal_eV": {"r²SCAN": -2.36, "r²SCAN+rVV10": -2.46, "PBEsol": -2.39}, "mean_from_the_free_atom_eV": {"r²SCAN": -4.07, "r²SCAN+rVV10": -4.28, "PBEsol": -4.1, "HSE06": -3.73, "DD-PBE0": -3.66}, "r²SCAN_lowest_sites": {"cell 1": {"from_its_crystal_eV": -2.28, "film's_bonds_changed": {"broken": {"As–Se": 1, "Se–Se": 1}, "made": {"As–Se": 2}}, "neighbours_Å": "Se 2.63, Se 2.63, Se 2.64, Se 2.66, Se 2.83", "guest's_Bader_charge_e": 1.65, "cell's_moment_μB": 0, "atoms_within_3.6_Å_of_the_guest_xyz": "Se -0.09 -2.44 -0.98; Se 2.61 0.15 -0.21; Se -0.60 -0.30 2.55; Se -1.31 2.32 0.11; Se 0.57 0.60 -2.71; Se -3.13 -0.50 -0.91"}, "cell 2": {"from_its_crystal_eV": -2.44, "film's_bonds_changed": {"broken": {"As–Se": 8, "Se–Se": 1}, "made": {"As–Se": 8}}, "neighbours_Å": "Se 2.66, Se 2.67, Se 2.73, Se 2.75, Se 2.80, Se 2.83", "guest's_Bader_charge_e": 1.67, "cell's_moment_μB": 0, "atoms_within_3.6_Å_of_the_guest_xyz": "Se 1.21 -2.37 -0.01; Se 2.24 1.41 0.34; Se -0.87 -0.11 -2.59; Se -1.19 2.48 -0.21; Se -2.63 -0.95 -0.04; Se 0.18 -0.01 2.82; As -2.73 1.03 -1.50; As 0.96 -2.35 2.49"}}}, "+2": {"mean_from_its_crystal_eV": {"r²SCAN": -1.53, "r²SCAN+rVV10": -1.64, "PBEsol": -1.73}, "mean_from_the_free_atom_eV": {"r²SCAN": -3.24, "r²SCAN+rVV10": -3.45, "PBEsol": -3.44, "HSE06": -2.99, "DD-PBE0": -2.95}, "r²SCAN_lowest_sites": {"cell 1": {"from_its_crystal_eV": -1.49, "charge_correction_in_that_eV": 0.52, "film's_bonds_changed": "none", "neighbours_Å": "Se 2.56, Se 2.63, Se 2.68, Se 2.72", "guest's_Bader_charge_e": 1.64, "cell's_moment_μB": 0, "atoms_within_3.6_Å_of_the_guest_xyz": "Se -1.93 -0.70 -1.54; Se -0.05 -0.06 2.62; Se 2.47 -0.80 -0.66; Se -0.35 2.65 -0.48; As 1.32 2.68 1.32; As 2.19 0.28 -2.81"}, "cell 2": {"from_its_crystal_eV": -1.56, "charge_correction_in_that_eV": 0.44, "film's_bonds_changed": {"broken": {"As–Se": 8, "As–As": 1, "Se–Se": 1}, "made": {"As–Se": 10}}, "neighbours_Å": "Se 2.66, Se 2.70, Se 2.73, Se 2.81, Se 2.82, Se 2.84", "guest's_Bader_charge_e": 1.67, "cell's_moment_μB": 0, "atoms_within_3.6_Å_of_the_guest_xyz": "Se 2.22 1.44 0.19; Se 1.17 -2.43 0.09; Se -0.96 -0.12 -2.55; Se 0.18 0.06 2.80; Se -2.69 -0.83 0.07; Se -1.17 2.57 -0.27; As -2.77 1.10 -1.46; As 0.78 -2.35 2.58"}}}}, "charges_with_no_value": {"+1": "In r²SCAN a hole lies in the film, or in a new bond between its anions, in most or all of the cells."}, "doubts": ["Some of these results are doubtful; see the notes after them."], "notes_on_the_results": {"doubts": ["No lower charge than the stablest was tried.", "At charge 0 in cell 1, the guest binds to or undoes a flaw of the cell's own (As with 4 bonds, Se with 3 bonds), which may hold some of the charge, and may be rarer in a real film.", "At charge 0 in cell 2, the guest binds to or undoes a flaw of the cell's own (Se with 3 bonds), which may hold some of the charge, and may be rarer in a real film.", "At charge +2 in cell 1, the guest binds to or undoes a flaw of the cell's own (As with 4 bonds), which may hold some of the charge, and may be rarer in a real film.", "At charge +2 in cell 2, the guest binds to or undoes a flaw of the cell's own (Se with 1 bonds, Se with 3 bonds), which may hold some of the charge, and may be rarer in a real film."]}, "run_times": ["the guest's starting places, by geometry alone, 2 runs: 10 to 14 s each on 4 vCPUs (AMD EPYC 9755).", "relaxations with a learned potential, and not DFT, 12 runs (106 atoms): 5 to 17 s each on one shared H100.", "relaxations at each charge, in r²SCAN at the searches' cutoff, in our DFT code, 2 runs (106 atoms): 58 to 64 s each on one H100.", "single points in r²SCAN, then r²SCAN+rVV10, then PBEsol, with the search for lower states, in our DFT code, 6 runs (105 to 106 atoms): 141 to 569 s each on 8 vCPUs (AMD EPYC, AMD EPYC 9755).", "single points in HSE06, then DD-PBE0, with the search for lower states, in our DFT code, 2 runs (105 atoms): 23 to 62 s each on one H200.", "relaxations at each charge, in r²SCAN at the searches' cutoff, in our DFT code, 2 runs (106 atoms): 79 to 313 s each on 4 vCPUs (AMD EPYC 9755).", "single points in HSE06, then DD-PBE0, with the search for lower states, in our DFT code, 4 runs (106 atoms): 26 to 62 s each on one H100.", "relaxations of the film with the guest taken out, in r²SCAN at the searches' cutoff, in our DFT code, 2 runs (105 atoms): 343 to 403 s each on 4 vCPUs (AMD EPYC 9755).", "single points in r²SCAN, with the search for lower states, in our DFT code (105 atoms): 1,262 s on 8 vCPUs (AMD EPYC 9755).", "the free atom in r²SCAN, in our DFT code (1 atoms): 39 s on 8 vCPUs (AMD EPYC).", "the free atom in r²SCAN+rVV10, in our DFT code (1 atoms): 51 s on 8 vCPUs (AMD EPYC).", "the free atom in PBEsol, in our DFT code (1 atoms): 7 s on 8 vCPUs (AMD EPYC).", "the free atom in HSE06, in our DFT code (1 atoms): 27 s on 8 vCPUs (AMD EPYC).", "the free atom in DD-PBE0, in our DFT code (1 atoms): 30 s on 8 vCPUs (AMD EPYC 9755).", "the guest's own crystal, relaxed in r²SCAN, in our DFT code (2 atoms): 18 s on 8 vCPUs (AMD EPYC).", "the guest's own crystal, relaxed in r²SCAN+rVV10, in our DFT code (2 atoms): 13 s on 8 vCPUs (AMD EPYC).", "the guest's own crystal, relaxed in PBEsol, in our DFT code (2 atoms): 9 s on 8 vCPUs (AMD EPYC)."]}